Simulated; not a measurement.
{"formula": "C4H3BrN2", "space_group": "P2_1/c", "property": "electric field gradients and quadrupole couplings", "method": {"name": "r²SCAN+rVV10", "program": "dft", "known_error": "In our tests on 74 crystals, 83 quadrupole couplings of various elements lay typically 10% from the measured ones, and within 25% four times in five, though small ones can be far off."}, "notes": ["The gradients are for atoms at rest. Vzz is the tensor's principal value of largest size. A coupling is the size of eQVzz/h, for the isotope's tabulated quadrupole moment Q (Stone, IAEA, INDC(NDS)-0833, 2021). A site's number counts its element's sites in the structure's order.", "Our tests had no ²H, and no ¹⁴N in a molecule. Where water or a CH₃, NH₃ or NH₄ group turns, a measured coupling is an average, and can be far smaller.", "The remaining notes are on the crystal's structure and ground state.", "In a crystal of molecules, the gap in r²SCAN+rVV10 was typically 35 to 45% narrower than by G₀W₀ in our tests."], "values": {"sites": {"C1": {"Vzz_1e21_V_per_m2": 3.33, "asymmetry": 0.49}, "C2": {"Vzz_1e21_V_per_m2": 3.11, "asymmetry": 0.79}, "C3": {"Vzz_1e21_V_per_m2": -3.25, "asymmetry": 0.34}, "C4": {"Vzz_1e21_V_per_m2": 3.67, "asymmetry": 0.6}, "H1": {"Vzz_1e21_V_per_m2": 2.73, "asymmetry": 0.06, "isotope": "2H", "quadrupole_coupling_size_MHz": 0.189, "highest_NQR_line_MHz": 0.145}, "H2": {"Vzz_1e21_V_per_m2": 2.73, "asymmetry": 0.08, "isotope": "2H", "quadrupole_coupling_size_MHz": 0.188, "highest_NQR_line_MHz": 0.145}, "H3": {"Vzz_1e21_V_per_m2": 2.59, "asymmetry": 0.07, "isotope": "2H", "quadrupole_coupling_size_MHz": 0.179, "highest_NQR_line_MHz": 0.137}, "N1": {"Vzz_1e21_V_per_m2": -9.56, "asymmetry": 0.33, "isotope": "14N", "quadrupole_coupling_size_MHz": 4.73, "highest_NQR_line_MHz": 3.93}, "N2": {"Vzz_1e21_V_per_m2": -9.44, "asymmetry": 0.33, "isotope": "14N", "quadrupole_coupling_size_MHz": 4.67, "highest_NQR_line_MHz": 3.89}, "Br": {"Vzz_1e21_V_per_m2": 77.5, "asymmetry": 0.06, "Vzz_axis": "towards a neighbouring C", "isotope": "79Br", "quadrupole_coupling_size_MHz": 578, "highest_NQR_line_MHz": 289}}}, "structure": {"cell": {"a": 6.094, "b": 12.438, "c": 6.959, "beta": 115.28}, "sites": [["C", "4e", 0.0069, 0.1854, 0.3577], ["C", "4e", 0.0147, 0.1322, 0.8723], ["C", "4e", 0.2326, 0.6876, 0.1697], ["C", "4e", 0.3381, 0.7131, 0.6725], ["H", "4e", 0.1002, 0.1102, 0.3627], ["H", "4e", 0.1169, 0.0584, 0.8901], ["H", "4e", 0.5232, 0.7071, 0.6885], ["N", "4e", 0.1311, 0.2238, 0.8784], ["N", "4e", 0.213, 0.6223, 0.6513], ["Br", "4e", 0.4175, 0.5611, 0.2097]], "relaxed_in": "r²SCAN+rVV10", "starting_structure": "a measured one from the Crystallography Open Database"}, "ground_state": {"method": "r²SCAN+rVV10", "program": "dft", "energy_above_hull_meV_per_atom": 359, "magnetic_order": "none"}, "notes_on_the_results": {"notes": ["Among the atoms of Br, Vzz lies along 2 different directions.", "By Löwdin's projections, Br's p orbital along the axis of Vzz holds 1.16 electrons, and the two across it 1.93 each on average. These counts move charge from anions to cations, so they compare only between sites with like neighbours, and to about 0.03 electron. In our tests such counts followed large changes of a gradient, but not always those of about 10%.", "The remaining notes are on the crystal's structure and ground state.", "Its volume ends 5% smaller than in the measured structure from which it began. The calculation leaves out thermal and zero-point expansion."]}, "run_times": {"this_property": ["r²SCAN+rVV10 single point with electric field gradients (40 atoms, 108 k-points): 15 s on 16 vCPUs (AMD EPYC).", "r²SCAN+rVV10 single point (40 atoms, 108 k-points): 23 s on 16 vCPUs (AMD EPYC).", "Together these used 10 vCPU-minutes."]}}